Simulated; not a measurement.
{"formula": "Sr2Au4ZnSn3", "space_group": "P-4m2", "property": "orbital make-up of the electronic states", "method": {"name": "r²SCAN, with Löwdin's projections of the states", "program": "our DFT code", "known_error": "In our tests on 61 crystals, our DFT code and VASP agreed within 0.05 eV on a centre and 1 point on a share nine times in ten, but another choice of orbitals often changes a share by 10 to 60% of itself, and typically moves a centre by 0.1 eV, or by 0.3 for an early metal's d and 0.7 for a metal's p."}, "notes": ["Our DFT code projects the states on free atoms' orbitals, made orthogonal by Löwdin's method, and our own script averages over energy, so counts and shares are approximate.", "A shell's centre is the mean energy of the middle 80% of its filled states, over all its element's atoms, and its marks are the means around their 10% and 90% points. Its count includes its share of the bonds, so a formally empty shell has one too.", "In our tests against measurement (in arXiv:1505.05245 and arXiv:2007.11150), r²SCAN put the d states of Zn and Cd 1.6 to 3.2 eV too high.", "Energies are from the Fermi level, and states are counted down to −12 eV, or −17 for Zn 3d, Sn 5s and Sn 5p. A shell may have gaps between its marks, so its centre is a mean and needn't be a level. Weight in a distant band can pull a mark far out, and the centre too.", "Densities of states are of both spins, and are converged to about 5%, except beside narrow peaks and in dips. Those at the Fermi level are averaged over about 0.1 eV, so beside a steep edge they take in its tail.", "The rest of the states lies in shells that aren't named, such as most elements' outer s, or in no orbital, as between the atoms. Most metals' empty p shells aren't projected on, so their neighbours' counts and shares take in part of that weight.", "The empty d shell of Sr is projected on for the shares, and not for the counts.", "The d shell of Sr is wide enough to take in part of the neighbours' states, so its weight at the Fermi level can be too high.", "These states are calculated without spin–orbit coupling, which would split Au 5d and Sn 5p."], "values": {"filled_shells": {"Au 5d": {"electrons_per_atom": 9.7, "centre_eV": -4.99, "lower_mark_eV": -6.0, "upper_mark_eV": -3.7}, "Zn 3d": {"electrons_per_atom": 10.0, "centre_eV": -7.52, "lower_mark_eV": -7.6, "upper_mark_eV": -7.0}, "Sn 5s": {"electrons_per_atom": 1.6, "centre_eV": -7.6, "lower_mark_eV": -9.5, "upper_mark_eV": -2.2}, "Sn 5p": {"electrons_per_atom": 3.4, "centre_eV": -2.96, "lower_mark_eV": -6.1, "upper_mark_eV": -0.5}}, "states_at_the_fermi_level_per_eV_per_atom": 0.4, "mean_states_per_eV_per_atom_in_ranges_from_the_fermi_level": {"−1.5 to 0 eV": 0.42, "−0.3 to 0 eV": 0.39, "0 to 0.3 eV": 0.38, "0 to 1.5 eV": 0.33}, "shares_at_the_fermi_level_percent": {"Sn 5p": 37, "Sr 4d": 27, "Au 5d": 9, "Sn 5s": 3, "the rest": 23}, "states_at_the_fermi_level_per_eV_per_atom_of_its_element": {"Sr 4d": 0.55, "Au 5d": 0.095, "Zn 3d": 0.005, "Sn 5s": 0.042, "Sn 5p": 0.5}}, "structure": {"cell": {"a": 4.66, "c": 11.1}, "sites": [["Sr", "2g", 0, 0.5, 0.2476], ["Au", "1a", 0, 0, 0], ["Au", "1b", 0.5, 0.5, 0], ["Au", "2g", 0, 0.5, 0.6236], ["Zn", "1c", 0.5, 0.5, 0.5], ["Sn", "1d", 0, 0, 0.5], ["Sn", "2g", 0, 0.5, 0.8664]], "relaxed_in": "r²SCAN", "starting_structure": "a calculated one from the Alexandria database"}, "ground_state": {"method": "r²SCAN", "program": "our DFT code", "energy_above_hull_meV_per_atom": 7, "magnetic_order": "none"}, "notes_on_the_results": {"notes": ["Within 1.5 eV of the Fermi level the density of states, per eV and atom and averaged over about 0.1 eV, is highest (0.46) at −0.75 eV. Within 1.5 eV of the Fermi level it is lowest (0.26) at the upper end of that range."]}, "run_times": {"this_property": ["Our DFT code, r²SCAN single point with density of states, 2 runs (10 atoms, 256 k-points, 1,176-point k-mesh for the density of states): 37 to 53 s each on 16 vCPUs (AMD EPYC).", "Of these, the runs added for the analysis of the shells (methods run: r²SCAN) used 14 vCPU-minutes.", "Of these, the runs added for the analysis of the Fermi level (methods run: r²SCAN) used 9.9 vCPU-minutes.", "A calculation may also rest on runs that weren't added for it."]}}